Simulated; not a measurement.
{"formula": "LaPt", "space_group": "Cmcm", "property": "relaxed structure and ground state", "method": {"name": "PBEsol", "program": "VASP 6.6.1", "in_general": "The crystal is relaxed with density functional theory in VASP, a plane-wave PAW code, using PBEsol, a GGA functional, with spin. DFT starts from a learned potential's guess (PET-MAD or PET-OMat) where that lies near the starting structure, and from the starting structure too where the guess goes far. A few collinear magnetic orders are tried wherever a moment survives, and the relaxation keeps the starting symmetry unless such an order lowers it. All this is at 0 K, for perfectly ordered crystals, without zero-point energy, spin–orbit coupling, a Hubbard U or long-range dispersion forces. VASP gives the energies, forces and stresses, and our own optimiser moves the atoms and the cell, with the stress corrected for the finite cutoff."}, "values": {"volume_Å3_per_atom": 24.31, "density_g_per_cm3": 11.41, "formation_energy_eV_per_atom": -1.112, "band_gap_eV": 0.0, "magnetic_order": "none"}, "structure": {"cell": {"a": 3.937, "b": 10.983, "c": 4.499}, "sites": [["La", "4c", 0, 0.1355, 0.25], ["Pt", "4c", 0, 0.4092, 0.25]], "relaxed_in": "PBEsol", "starting_structure": "a calculated one from the Materials Project", "before_relaxation": {"space_group": "Cmcm", "cell": {"a": 3.985, "b": 11.166, "c": 4.546}, "sites": [["La", "4c", 0, 0.1356, 0.25], ["Pt", "4c", 0, 0.4088, 0.25]]}}, "notes_on_the_results": {"notes": ["Relaxed LaPt: space group Cmcm, 4 atoms in the primitive cell, 24.31 Å³ per atom, 11.41 g/cm³", "Neighbours: La has 7 Pt (1 at 3.01, 4 at 3.03 and 2 at 3.17 Å) and 8 La (2 at 3.73, 4 at 3.91 and 2 at 3.94 Å). Pt has 2 Pt at 3.01 Å and 7 La (1 at 3.01, 4 at 3.03 and 2 at 3.17 Å).", "Formation energy: −1.112 eV per atom, from double hcp La (space group P6_3/mmc) and fcc Pt (space group Fm-3m).", "Magnetism: no moments. No lower state came from starting with parallel or opposed spins.", "Band gap (PBEsol): none, so it is a metal. The density of states at the Fermi level, averaged over about 0.1 eV, is 0.72 per eV per atom."]}, "run_times": {"this_calculation": ["VASP, PBEsol single point, 8 runs (light settings): from 18 s (4 atoms, 240 k-points) to 87 s (8 atoms, 120 k-points, spin-polarised) on 16 vCPUs, summing to 6.8 min.", "The learned potential PET-OMat, finite-difference Hessian to precondition DFT's relaxation, 2 runs (4 atoms): 8 s each on 4 vCPUs (Intel Xeon).", "VASP, PBEsol relaxation, 2 runs (4 atoms): 78 s (200 k-points, 3 steps) and 4.0 min (1,200 k-points, 4 steps) on 16 vCPUs.", "VASP, PBEsol single point with band energies (4 atoms, 480 k-points, bands at 238 k-points): 79 s on 16 vCPUs (AMD EPYC).", "Together these used 3.6 vCPU-hours."]}}